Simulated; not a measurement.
{"material": "amorphous SiO₂/largely crystalline HfO₂ with an oxide layer of Ce", "family": "dipole layers between amorphous silica and largely crystalline hafnia", "design": {"dopant": "Ce", "codopant": null, "share": 50}, "added_cations_1e14_per_cm2": {"Ce": 7.26}, "method": "Learned potentials made this structure. NEP89 quenched the two films, and PET-MAD relaxed them, and then, with every mass set to 25 u, melted the middle of the stack at 5000 K, held it at 3200 K for 4.5 ps, cooled it to 1400 K in 9 ps and then to 100 K, and relaxed it. r²SCAN at 500 eV (PAW, Γ point, dipole correction) then relaxed it for up to 12 steps, towards 0.12 eV/Å. Atoms tagged 0 stayed where the potentials put them, and those tagged 2 moved as one body. The undoped stacks' and crystalline oxides' values were calculated beforehand in the DFT code, with the same PAW files. A threshold shift is the vacuum step of a blank, which is the same stack with a layer of HfO₂, less this stack's.", "check_against_measurements": "This method missed its check: for six elements, differences between mean shifts were 0.32 V off, where 0.25 was allowed and predicting no change gives 0.44. That supports a large change's direction, and not its size. The other quantities are unchecked. No measured shift was compared for Ce.", "limits": "There is no silicon channel, gate metal or fixed charge, and the layer was put at the interface by hand. The potentials have no explicit long-range electrostatics. PET-MAD's energies favour large dipoles more than r²SCAN's do, so it probably exaggerates differences between layers. The slab's free faces can set its gap. The melt's height is fixed by an assumed volume for each oxide, which the added thickness mostly repeats.", "note": "This is one small glass. Its step scatters from glass to glass by 0.6 to 1.2 V, depending on the layer, so only the mean of many is a prediction. A state's shares are as the DFT code divides it among the atoms, and another division would give other shares.", "zero_of_the_shifts": "The blank only adds HfO₂ to HfO₂, which should shift nothing, yet its vacuum step lies 0.26 ± 0.05 V from that of the stack with no layer, for an unknown cause. So the zero of these shifts is unsure by about that much, and those from the blank were mostly more negative than the measured ones.", "threshold_shift_of_all_cells_V": {"mean": -0.481, "standard_error": 0.057, "cells": 124, "mean_from_the_stack_with_no_layer": -0.22}, "r2SCAN": {"vacuum_step_hafnia_less_silica_eV": -1.273, "slab_gap_eV": 1.287, "highest_filled_state_shares": {"O": 0.95, "Si": 0.0, "Hf": 0.04, "Ce": 0.0}, "lowest_empty_state_shares": {"O": 0.04, "Si": 0.0, "Hf": 0.0, "Ce": 0.96}, "threshold_shift_V": -0.11, "largest_force_left_eV_per_angstrom": 0.395, "dopants": {"Ce": {"effective_coordination_number": 5.13, "oxygen_bond_angstrom": 2.243, "share_of_its_oxygens_on_Si": 0.51, "share_of_its_oxygens_on_Hf": 0.46}}, "Si_O_Si_bridges": 39, "oxygens_on_one_Si": 18, "O_O_bonds": 0}, "structure_from_the_learned_potentials": {"cell_angstrom": [10.5, 10.5, 30.0], "elements": "O O O O O O O O Si O Si O O O Si O Si O O Si O Si O O Si Si Si O O O Si O O O Si O Si O O O Si O O O O O O O O Si Si Si Si O Si O O O O Si O O Si O Si O Si O O O Si Si Hf O O Hf Hf O O O O Hf O O O O O Hf O Hf O O O O Hf O O Hf O Hf O Hf O O O O O O Hf O O O O Hf Hf Hf O Hf O O Hf O O O Hf O Hf O O O Hf Hf O O Hf O Hf O O O Hf O Hf O Ce O O O O O Ce O O O O Ce Ce Ce Ce O O O O Ce Ce O O O", "tags": "001010101101101100101000000111100101010101101000101000101111001110101011212122221212212111121121211212122211222212112122112122122122112111121211111111111111111111111111", "positions_angstrom": [[5.346, 7.885, 5.754], [6.791, 5.822, 6.155], [9.003, 9.157, 12.943], [0.037, 2.566, 6.97], [6.533, 7.75, 9.907], [3.437, 4.273, 8.389], [3.336, 4.437, 12.621], [1.665, 0.792, 6.002], [4.861, 9.843, 11.179], [7.611, 1.845, 10.406], [1.586, 2.216, 6.764], [7.207, 5.138, 10.024], [10.35, 8.12, 10.944], [2.336, 8.826, 7.501], [7.379, 0.366, 9.794], [1.556, 3.271, 10.16], [7.77, 0.373, 6.603], [4.191, 5.452, 6.131], [9.778, 2.426, 11.619], [1.474, 7.513, 7.977], [7.395, 3.678, 12.313], [8.383, 5.905, 6.424], [7.542, 0.557, 8.198], [5.347, 9.317, 7.951], [9.937, 8.491, 6.214], [5.214, 8.133, 9.065], [2.143, 9.734, 6.14], [0.633, 4.324, 12.475], [5.683, 9.429, 12.516], [4.21, 8.635, 10.246], [2.636, 10.295, 12.795], [5.153, 6.782, 8.15], [8.458, 3.424, 8.29], [1.738, 5.323, 14.537], [2.932, 2.97, 9.204], [3.696, 0.364, 11.686], [5.375, 6.476, 6.553], [8.106, 7.113, 11.66], [8.534, 5.994, 8.05], [4.242, 9.083, 18.844], [9.028, 3.075, 6.792], [7.829, 1.187, 12.955], [9.814, 4.66, 10.142], [8.937, 9.77, 6.304], [1.801, 6.525, 12.038], [9.098, 7.178, 5.678], [3.725, 9.862, 5.698], [1.899, 6.135, 7.197], [8.339, 9.714, 10.444], [8.52, 4.809, 9.16], [8.886, 8.535, 11.466], [2.922, 4.879, 6.958], [5.168, 9.394, 6.322], [10.449, 7.977, 7.669], [0.103, 7.933, 15.992], [0.84, 8.941, 5.435], [5.84, 0.095, 10.157], [2.044, 9.004, 11.992], [0.628, 4.241, 16.919], [1.974, 5.197, 12.92], [6.382, 10.398, 5.889], [2.355, 1.893, 8.151], [1.413, 7.786, 11.121], [4.162, 2.745, 10.22], [8.13, 2.34, 11.853], [8.192, 1.866, 6.095], [4.582, 2.859, 15.441], [2.261, 3.598, 6.166], [1.805, 7.397, 9.567], [8.988, 4.465, 5.94], [0.24, 3.636, 11.026], [6.82, 6.486, 10.897], [3.913, 2.391, 24.14], [1.262, 9.405, 19.03], [2.624, 4.144, 24.51], [5.412, 7.507, 19.354], [1.247, 4.143, 23.04], [0.125, 9.394, 22.743], [7.905, 5.886, 22.549], [7.899, 9.388, 22.548], [6.903, 8.788, 18.704], [3.909, 9.391, 24.14], [6.752, 7.656, 20.952], [5.378, 5.892, 22.742], [5.064, 7.641, 24.561], [6.723, 4.074, 20.923], [2.651, 9.392, 22.557], [5.523, 4.205, 19.275], [9.504, 2.501, 18.828], [0.238, 4.153, 19.226], [6.855, 2.741, 18.739], [7.869, 7.64, 24.501], [0.098, 0.8, 17.152], [4.253, 5.872, 18.784], [1.246, 7.644, 23.041], [9.257, 7.9, 20.198], [2.618, 0.642, 24.511], [2.857, 9.366, 20.376], [4.64, 4.35, 16.135], [3.915, 5.891, 24.138], [9.23, 4.15, 20.66], [6.498, 4.143, 23.035], [6.774, 0.667, 20.845], [10.31, 7.644, 24.565], [5.065, 4.142, 24.562], [2.621, 7.644, 24.513], [3.989, 0.633, 20.337], [1.483, 4.182, 20.919], [9.158, 9.391, 24.132], [2.655, 5.895, 22.556], [0.127, 2.394, 22.744], [5.374, 9.394, 22.745], [3.188, 0.391, 17.336], [9.16, 2.393, 24.133], [7.761, 9.331, 16.885], [0.386, 0.787, 19.139], [5.061, 0.643, 24.564], [2.964, 2.399, 20.445], [7.868, 0.644, 24.497], [10.308, 0.642, 24.561], [0.412, 7.474, 18.892], [1.284, 7.298, 16.93], [7.871, 4.145, 24.51], [4.022, 7.578, 20.822], [6.491, 0.643, 23.032], [7.902, 2.4, 22.549], [7.929, 9.46, 20.426], [0.13, 5.894, 22.748], [10.312, 4.141, 24.563], [9.283, 0.474, 20.335], [1.244, 0.643, 23.039], [9.159, 5.89, 24.135], [9.543, 8.354, 17.241], [6.782, 5.883, 19.018], [6.494, 7.643, 23.031], [1.487, 7.527, 20.769], [2.904, 5.856, 20.49], [8.326, 4.082, 16.022], [1.566, 0.67, 20.913], [2.653, 2.389, 22.558], [8.247, 5.98, 20.377], [5.375, 2.394, 22.744], [8.038, 2.388, 20.363], [9.634, 5.841, 18.852], [9.771, 0.4, 13.783], [1.55, 2.47, 19.014], [2.95, 2.643, 15.632], [0.502, 9.283, 15.184], [8.194, 0.2, 15.419], [4.216, 2.681, 18.736], [2.563, 4.942, 16.646], [5.49, 1.682, 16.206], [9.997, 2.311, 14.92], [5.592, 5.934, 11.76], [7.684, 0.461, 17.959], [5.873, 0.137, 14.284], [9.91, 4.646, 14.873], [1.936, 0.643, 15.831], [5.184, 3.795, 11.859], [1.407, 0.747, 13.244], [6.056, 9.243, 15.868], [4.068, 4.162, 20.755], [9.845, 6.779, 15.129], [5.12, 0.706, 18.359], [8.58, 2.109, 16.77], [5.093, 2.557, 13.908], [1.671, 5.711, 18.88], [3.484, 10.194, 14.209]]}, "structure_after_r2SCAN": {"cell_angstrom": [10.5, 10.5, 30.0], "elements": "O O O O O O O O Si O Si O O O Si O Si O O Si O Si O O Si Si Si O O O Si O O O Si O Si O O O Si O O O O O O O O Si Si Si Si O Si O O O O Si O O Si O Si O Si O O O Si Si Hf O O Hf Hf O O O O Hf O O O O O Hf O Hf O O O O Hf O O Hf O Hf O Hf O O O O O O Hf O O O O Hf Hf Hf O Hf O O Hf O O O Hf O Hf O O O Hf Hf O O Hf O Hf O O O Hf O Hf O Ce O O O O O Ce O O O O Ce Ce Ce Ce O O O O Ce Ce O O O", "tags": "001010101101101100101000000111100101010101101000101000101111001110101011212122221212212111121121211212122211222212112122112122122122112111121211111111111111111111111111", "positions_angstrom": [[5.346, 7.885, 5.754], [6.791, 5.822, 6.155], [8.893, 9.133, 12.928], [0.037, 2.566, 6.97], [6.523, 7.757, 9.917], [3.437, 4.273, 8.389], [3.34, 4.461, 12.414], [1.665, 0.792, 6.002], [4.836, 9.847, 11.113], [7.573, 1.892, 10.397], [1.586, 2.216, 6.764], [7.19, 5.123, 10.012], [10.332, 8.172, 10.928], [2.336, 8.826, 7.501], [7.37, 0.399, 9.785], [1.552, 3.264, 10.124], [7.77, 0.373, 6.603], [4.191, 5.452, 6.131], [9.809, 2.395, 11.551], [1.474, 7.513, 7.977], [7.542, 3.729, 12.335], [8.383, 5.905, 6.424], [7.542, 0.557, 8.198], [5.347, 9.317, 7.951], [9.937, 8.491, 6.214], [5.214, 8.133, 9.065], [2.143, 9.734, 6.14], [0.653, 4.356, 12.385], [5.645, 9.354, 12.424], [4.174, 8.644, 10.204], [2.622, 10.378, 12.705], [5.153, 6.782, 8.15], [8.458, 3.424, 8.29], [1.831, 5.325, 14.402], [2.932, 2.97, 9.204], [3.72, 0.416, 11.621], [5.375, 6.476, 6.553], [8.133, 7.086, 11.601], [8.534, 5.994, 8.05], [4.006, 8.99, 18.496], [9.028, 3.075, 6.792], [7.816, 1.17, 12.875], [9.818, 4.674, 10.125], [8.937, 9.77, 6.304], [1.817, 6.62, 12.034], [9.098, 7.178, 5.678], [3.725, 9.862, 5.698], [1.899, 6.135, 7.197], [8.328, 9.748, 10.44], [8.52, 4.809, 9.16], [8.852, 8.537, 11.434], [2.922, 4.879, 6.958], [5.168, 9.394, 6.322], [10.449, 7.977, 7.669], [0.16, 7.855, 15.561], [0.84, 8.941, 5.435], [5.833, 0.113, 10.131], [1.998, 9.11, 11.902], [0.617, 4.195, 16.61], [2.009, 5.227, 12.787], [6.382, 10.398, 5.889], [2.355, 1.893, 8.151], [1.393, 7.845, 11.086], [4.168, 2.729, 10.204], [8.166, 2.358, 11.827], [8.192, 1.866, 6.095], [4.788, 2.891, 15.495], [2.261, 3.598, 6.166], [1.789, 7.397, 9.563], [8.988, 4.465, 5.94], [0.241, 3.626, 10.968], [6.824, 6.48, 10.88], [3.759, 2.347, 23.728], [1.056, 9.368, 18.625], [2.47, 4.1, 24.098], [5.258, 7.47, 18.995], [1.093, 4.099, 22.628], [-0.029, 9.349, 22.332], [7.751, 5.842, 22.138], [7.745, 9.344, 22.137], [6.603, 8.905, 18.338], [3.755, 9.347, 23.729], [6.653, 7.616, 20.527], [5.224, 5.848, 22.331], [4.91, 7.597, 24.15], [6.608, 4.079, 20.431], [2.497, 9.347, 22.146], [5.394, 4.135, 18.651], [9.39, 2.474, 18.482], [0.122, 4.097, 18.876], [6.798, 2.583, 18.326], [7.715, 7.596, 24.09], [0.129, 0.824, 16.76], [4.081, 5.877, 18.344], [1.092, 7.6, 22.63], [9.098, 7.928, 19.66], [2.464, 0.597, 24.1], [2.646, 9.291, 20.002], [5.023, 4.18, 16.492], [3.761, 5.847, 23.726], [9.127, 4.122, 20.307], [6.344, 4.098, 22.623], [6.578, 0.64, 20.382], [10.156, 7.6, 24.154], [4.911, 4.098, 24.151], [2.467, 7.6, 24.102], [3.826, 0.516, 20.059], [1.379, 4.118, 20.523], [9.004, 9.347, 23.721], [2.501, 5.851, 22.145], [-0.027, 2.349, 22.332], [5.22, 9.349, 22.333], [3.322, 0.359, 16.955], [9.006, 2.348, 23.722], [7.803, 9.189, 16.672], [0.144, 0.729, 18.815], [4.907, 0.598, 24.153], [2.84, 2.332, 20.054], [7.714, 0.6, 24.086], [10.154, 0.598, 24.15], [0.281, 7.419, 18.504], [1.297, 7.212, 16.553], [7.717, 4.1, 24.099], [3.891, 7.509, 20.475], [6.337, 0.599, 22.621], [7.748, 2.356, 22.138], [7.869, 9.526, 19.997], [-0.024, 5.85, 22.337], [10.158, 4.096, 24.152], [9.196, 0.584, 20.282], [1.09, 0.599, 22.628], [9.005, 5.846, 23.724], [9.517, 8.148, 16.772], [6.644, 5.884, 18.557], [6.34, 7.599, 22.62], [1.335, 7.481, 20.361], [2.804, 5.792, 20.113], [8.266, 4.067, 15.869], [1.405, 0.604, 20.496], [2.499, 2.345, 22.146], [8.057, 5.922, 19.965], [5.221, 2.349, 22.333], [7.938, 2.392, 20.031], [9.513, 5.783, 18.494], [9.771, 0.358, 13.673], [1.417, 2.369, 18.632], [3.13, 2.852, 15.564], [0.55, 9.257, 14.866], [8.121, 0.148, 15.318], [4.157, 2.477, 18.452], [2.533, 5.033, 16.461], [5.66, 1.574, 16.065], [9.839, 2.351, 14.684], [5.62, 5.942, 11.779], [8.292, 0.114, 17.997], [5.854, 0.061, 14.17], [9.872, 4.568, 14.645], [1.951, 0.84, 15.655], [5.254, 3.798, 11.826], [1.433, 0.877, 13.154], [6.08, 9.115, 15.632], [3.959, 4.13, 20.23], [9.96, 6.716, 14.642], [5.082, 0.521, 18.233], [8.347, 2.086, 16.531], [5.22, 2.776, 13.919], [1.549, 5.651, 18.51], [3.481, 10.234, 14.095]]}, "run_times": ["melt and quench of 2 cells with the learned potential PET-MAD, 64 runs (168 atoms): 2,114 to 5,692 s each on 4 vCPUs (AMD EPYC, Intel Xeon).", "r²SCAN relaxation, 128 runs (168 atoms): 595 to 18,327 s each on 16 vCPUs (AMD EPYC, Intel Xeon).", "HSE06 single point, 4 runs (168 atoms): 548 to 1,435 s each on 16 vCPUs (AMD EPYC, Intel Xeon)."]}